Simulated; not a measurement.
{"formula": "Bi12GaO20", "space_group": "I23", "property": "electric field gradients and quadrupole couplings", "method": {"name": "r²SCAN", "program": "dft", "known_error": "In our tests on 74 crystals, 83 quadrupole couplings of various elements lay typically 10% from the measured ones, and within 25% four times in five, though small ones can be far off."}, "notes": ["The gradients are for atoms at rest. Vzz is the tensor's principal value of largest size. A coupling is the size of eQVzz/h, for the isotope's tabulated quadrupole moment Q (Stone, IAEA, INDC(NDS)-0833, 2021, and for Bi arXiv:2503.19488). A site's number counts its element's sites in the structure's order. The gradients are calculated with harder PAW data than usual, which can change the gradients at elements other than Bi by about a tenth.", "Spin–orbit coupling is left out, which can move the gradients at and beside Bi. In our tests it moved some heavy elements' by next to nothing, and Bi's in Bi₂Se₃ by over half."], "caution": "Some of these results are doubtful; see the notes after them.", "structure": {"cell": {"a": 10.127}, "sites": [["Bi", "24f", 0.0109, 0.1747, 0.3162], ["Ga", "2a", 0, 0, 0], ["O", "8c", 0.1902, 0.1902, 0.1902], ["O", "8c", 0.3936, 0.3936, 0.3936], ["O", "24f", 0.0151, 0.3663, 0.7505]], "relaxed_in": "r²SCAN", "starting_structure": "a calculated one from the Open Quantum Materials Database"}, "values": {"sites": {"Bi": {"Vzz_1e21_V_per_m2": -63.5, "asymmetry": 0.15, "Vzz_axis": "at 17° to its shortest bond (to O)", "isotope": "209Bi", "quadrupole_coupling_size_MHz": 648, "highest_NQR_line_MHz": 108}, "Ga": {"Vzz_1e21_V_per_m2": 0.0}, "O1": {"Vzz_1e21_V_per_m2": -6.61, "asymmetry": 0.0, "isotope": "17O", "quadrupole_coupling_size_MHz": 4.09, "highest_NQR_line_MHz": 1.23}, "O2": {"Vzz_1e21_V_per_m2": 3.04, "asymmetry": 0.0, "isotope": "17O", "quadrupole_coupling_size_MHz": 1.88, "highest_NQR_line_MHz": 0.565}, "O3": {"Vzz_1e21_V_per_m2": 6.01, "asymmetry": 0.64, "isotope": "17O", "quadrupole_coupling_size_MHz": 3.72, "highest_NQR_line_MHz": 1.05}}}, "ground_state": {"method": "r²SCAN", "program": "dft", "energy_above_hull_meV_per_atom": 23, "magnetic_order": "none"}, "notes_on_the_results": {"notes": ["By Löwdin's projections, Bi's p orbital along the axis of Vzz holds 0.68 electrons, and the two across it 0.53 each on average. These counts move charge from anions to cations, so they compare only between sites with like neighbours, and to about 0.03 electron. In our tests an imbalance of under 0.2 electron followed the gradient poorly.", "At O1, O2 and O3, a coarser mesh of k-points may change the gradient by up to a quarter, or by 0.04 × 10²¹ V/m² where it is small.", "The remaining notes are on the crystal's structure and ground state.", "The ground state's Fermi level lies about 0.1 eV below a gap of about 2.8 eV, with 1 hole between them for every 33 atoms. A functional without exact exchange, or a high symmetry, can spread out a carrier that the real crystal traps."]}, "run_times": {"this_property": ["r²SCAN single point with electric field gradients, 2 runs (33 atoms, 800 eV cutoff): 51 s (5×5×5 k-mesh) and 68 s (6×6×6 k-mesh) on 16 vCPUs (AMD EPYC).", "r²SCAN single point (33 atoms, 6×6×6 k-mesh): 36 s on 16 vCPUs (AMD EPYC).", "Together these used 41 vCPU-minutes."]}}